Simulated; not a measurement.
{"what": "the Ga 2p XPS line, atom by atom", "series": ["the Ga 2p line in this stack, by the atom's bonds and depth, with typical atoms of the commonest and the most unlike bondings", "the core lines of Al₀.₂₅Ga₀.₇₅As on GaAs(001) and of stacks of the same bonding, by the barrier's share of Al"], "stack": "AlAs on GaAs(001)", "model": "The clean cell has 192 atoms and is 11.3 × 11.3 Å in the plane. It repeats 18 Å of GaAs and 16 Å of AlAs, with no vacuum. The cell is a coherent (001) superlattice of 18 Å of GaAs and 16 Å of AlAs, with GaAs's r²SCAN lattice constant in the plane (a = 5.668 Å). The AlAs is compressed by 0.2%. By symmetry it has no field, so any slope in its layers comes from the lone k-point. It was built from the ideal lattices, and r²SCAN relaxed its atoms and its period.", "method": "XPS binding energies by ΔSCF in VASP 6.6.1, with plane waves to 420 eV and PAW potentials, in the screened hybrid HSE06, the meta-GGA r²SCAN and the GGA PBEsol, each self-consistent. A binding energy is the total energy with one core electron taken from one atom, less the ground state's, with the atoms held. The valence electrons relax about the hole. The hole is spherical and has no spin, and the other core electrons are frozen, so there are no multiplets, spin–orbit splittings, satellites or widths. The structures were relaxed beforehand in our DFT code's HSE06. The runs have the one k-point (¼, ¼, ¼). The electron leaves the cell, and the hole's periodic images are removed by this study's own solution of Komsa and Pasquarello's model, with the layers' calculated optical permittivities. That leaves a lone hole at its nearest interface, with the thick layer on each side going on for ever, and with any layer of under 8.5 Å between them as it is. No layer has free carriers. The PAW files are Al_GW, As_GW and Ga_d. VASP's warning from BRMIX comes once, as a charged cell's run starts from neutral atoms' densities, and is harmless there. Where mixing didn't settle, a run went on by direct minimisation, and any error from FEXCP is that first try's.", "known_errors": "Against measurements, this study's HSE06 values (r²SCAN's at metals) were off on average by 0.32 eV (28.4%) in 55 shifts of atoms at interfaces or defects (with the right sign in 50 of the 51 of 0.3 eV or more), 0.33 eV (12.1%) in 16 shifts between layers (with the right sign in 16 of the 16 of 0.3 eV or more) and 0.42 eV (42% of a typical shift of 1 eV) in 38 lines counted from another element's or from a metal's Fermi level. Our marks are 25% with nine right signs in ten for each of the first two groups, and 0.5 eV for the third. By those, the first misses. Without GeO₂'s values, whose miss led us to change Ge's PAW file, the first group was 0.29 eV (26.6%) off, and the first misses. 49 more measured values have no calculated one. A measured peak's assignment to a bonding is itself often inferred, and some were measured on another shell, as Ga's and Ge's 3d. Of the shifts in the first two groups, Ga's 6 were 0.39 eV (55%) off, too small. As a test of the frozen core, HSE06's shifts between gas molecules were set against all-electron ΔSCF in PySCF: Ga 2p was, on average over 2 shifts, 0.08 eV (5%) too large. In r²SCAN, a cell of twice the area moved six shifts in three clean stacks by up to 0.04 eV (4% of a shift of 1 eV), and a 4 × 4 mesh of k-points by up to 0.01. A shift between two layers includes this model's interface dipole. Its error can only be judged from the band offsets, which have the functional's own error too. In our DFT code's HSE06 its barrier for holes from GaAs into AlAs, as a mean over its interfaces, is 0.01 eV (3%) over the median of 4 laboratories' measurements.", "conventions": "A shift is positive where the binding energy is higher, and counts from a layer's mean line in the clean stack: Ga 2p from that of the GaAs. A mean line is that of the layer's regular inner atoms, with their mean initial state and the mean screening of up to three of them. A shift's initial-state part is that of the core's Kohn–Sham level in the ground state, and its final-state part is the rest, which comes from how the hole is screened. Each binding energy is calculated as a difference from the same line in a gas. A shift uses no measured value. The valence edge of GaAs is its bulk's, at the layer's middle in the clean stack, in each functional's own bands, and a crystal's includes spin–orbit coupling. Its distance from this cell's last filled level is our DFT code's, with r²SCAN's for PBEsol. A measurement from the Fermi level is higher by that level's height over the edge. An IAO charge is an atom's charge in our DFT code's intrinsic atomic orbitals, in HSE06, without the hole. Atoms keep their numbers in the clean stack. A depth counts from the plane that divides two layers, which an interface's own atoms can lie on either side of. Interface 1 is the (001) interface of GaAs under AlAs. Interface 2 is the (001) interface of AlAs under GaAs.", "mean_lines": [{"line": "Ga 2p", "layer": "GaAs", "inner_atoms": 32, "of_which_a_hole_counts_in_the_mean": 1, "shift_eV": "the zero", "Ga 2p binding energy from the valence edge of GaAs, less that of gaseous GaCl₃ from the vacuum, eV": {"HSE06": -9.66, "r²SCAN": -9.43, "PBEsol": -9.13}, "standard_deviation_of_their_initial_state_shifts_in_PBEsol_eV": 0.0, "slope_of_the_layer's_initial_state_shifts_along_z_in_PBEsol_eV_per_nm": 0.01, "part of the line that is screening by the other layers, in the continuum model, eV": 0.01}], "atoms_with_a_hole": [{"atom": "Ga89", "place": "2.1 Å into the GaAs from interface 1", "bonds_angstrom": {"As82": 2.456, "As87": 2.456, "As97": 2.459, "As104": 2.459}, "iao_charge": 0.09, "Ga 2p shift, eV": {"HSE06": 0.05, "r²SCAN": 0.06, "PBEsol": 0.05}, "parts_of_PBEsol's_shift_eV": {"initial_state": 0.03, "final_state": 0.02}}, {"atom": "Ga48", "place": "7.8 Å into the GaAs from interface 2", "bonds_angstrom": {"As39": 2.455, "As36": 2.456, "As56": 2.456, "As51": 2.456}, "iao_charge": 0.08, "Ga 2p shift, eV": {"HSE06": 0.0, "r²SCAN": 0.0, "PBEsol": 0.0}, "parts_of_PBEsol's_shift_eV": {"initial_state": 0.0, "final_state": 0.0}}], "agreement_of_the_functionals_on_those_shifts": {"margin": 0.1, "all methods": {"on_each_atom's_sign": {"agree": 0, "disagree": 0, "too_close_to_tell": 2}, "on_each_pair's_order": {"agree": 0, "disagree": 0, "too_close_to_tell": 1}}, "r²SCAN against HSE06": {"on_each_atom's_sign": {"agree": 0, "disagree": 0, "too_close_to_tell": 2}, "on_each_pair's_order": {"agree": 0, "disagree": 0, "too_close_to_tell": 1}, "mean_difference": 0.005, "mean_absolute_difference_as_percent_of_the_mean_size": null, "mean_absolute_difference_in_changes_between_atoms_as_percent_of_their_mean_size": null}, "PBEsol against HSE06": {"on_each_atom's_sign": {"agree": 0, "disagree": 0, "too_close_to_tell": 2}, "on_each_pair's_order": {"agree": 0, "disagree": 0, "too_close_to_tell": 1}, "mean_difference": 0.0, "mean_absolute_difference_as_percent_of_the_mean_size": null, "mean_absolute_difference_in_changes_between_atoms_as_percent_of_their_mean_size": null}}, "PBEsol's initial-state shifts of all the Ga atoms, with no hole": [{"layer": "GaAs", "bonded_to": "four As", "atoms": 48, "mean_eV": 0.01, "range_eV": [-0.01, 0.03]}], "median minutes for one hole on 32 CPUs, with each functional starting from the last one's orbitals": {"PBEsol": 3.1, "r²SCAN": 5.5, "HSE06": 24.7}, "run_times": ["single points of the ground state in VASP, in PBEsol, then r²SCAN, then HSE06 (192 atoms): 1,887 s on 32 vCPUs (AMD EPYC).", "single points with a core hole in VASP, in PBEsol, then r²SCAN, then HSE06, 2 runs (192 atoms): 1,245 to 2,751 s each on 32 vCPUs (AMD EPYC)."]}